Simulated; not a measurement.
{"material": "amorphous SiO₂/largely crystalline HfO₂ with an oxide layer of 75% Y and 25% P", "family": "dipole layers between amorphous silica and largely crystalline hafnia", "design": {"dopant": "P", "codopant": "Y", "share": 75}, "added_cations_1e14_per_cm2": {"P": 1.81, "Y": 5.44}, "method": "Learned potentials made this structure. NEP89 quenched the two films, and PET-MAD relaxed them, and then, with every mass set to 25 u, melted the middle of the stack at 5000 K, held it at 3200 K for 4.5 ps, cooled it to 1400 K in 9 ps and then to 100 K, and relaxed it. r²SCAN at 500 eV (PAW, Γ point, dipole correction) then relaxed it for up to 12 steps, towards 0.12 eV/Å. Atoms tagged 0 stayed where the potentials put them, and those tagged 2 moved as one body. The undoped stacks' and crystalline oxides' values were calculated beforehand in the DFT code, with the same PAW files. A threshold shift is the vacuum step of a blank, which is the same stack with a layer of HfO₂, less this stack's. In trials with P alone, no chain of bonds joined the silica to the hafnia in 3 of 16 cells. The shift of such a cell is that of two separate faces with the oxide between them, and not of a bonded gate stack.", "check_against_measurements": "This method missed its check: for six elements, differences between mean shifts were 0.32 V off, where 0.25 was allowed and predicting no change gives 0.44. That supports a large change's direction, and not its size. The other quantities are unchecked. No measured shift was compared for P. Measured with Y alone, in other stacks: −0.14 V for 0.1 nm of its oxide, and −0.22 V for 0.7 nm (Zheng et al., IEEE Transactions on Electron Devices, 2022).", "limits": "There is no silicon channel, gate metal or fixed charge, and the layer was put at the interface by hand. The potentials have no explicit long-range electrostatics. PET-MAD's energies favour large dipoles more than r²SCAN's do, so it probably exaggerates differences between layers. The slab's free faces can set its gap. The melt's height is fixed by an assumed volume for each oxide, which the added thickness mostly repeats.", "note": "This is one small glass. Its step scatters from glass to glass by 0.6 to 1.2 V, depending on the layer, so only the mean of many is a prediction. A state's shares are as the DFT code divides it among the atoms, and another division would give other shares.", "zero_of_the_shifts": "The blank only adds HfO₂ to HfO₂, which should shift nothing, yet its vacuum step lies 0.26 ± 0.05 V from that of the stack with no layer, for an unknown cause. So the zero of these shifts is unsure by about that much, and those from the blank were mostly more negative than the measured ones.", "threshold_shift_of_all_cells_V": {"mean": -0.339, "standard_error": 0.076, "cells": 128, "mean_from_the_stack_with_no_layer": -0.074}, "r2SCAN": {"vacuum_step_hafnia_less_silica_eV": -0.573, "slab_gap_eV": 4.336, "highest_filled_state_shares": {"O": 0.95, "Si": 0.0, "Hf": 0.04, "Y": 0.01, "P": 0.0}, "lowest_empty_state_shares": {"O": 0.39, "Si": 0.0, "Hf": 0.61, "Y": 0.0, "P": 0.0}, "threshold_shift_V": -0.823, "largest_force_left_eV_per_angstrom": 0.506, "dopants": {"P": {"effective_coordination_number": 3.91, "oxygen_bond_angstrom": 1.544, "share_of_its_oxygens_on_Si": 0.0, "share_of_its_oxygens_on_Hf": 0.75}, "Y": {"effective_coordination_number": 5.05, "oxygen_bond_angstrom": 2.238, "share_of_its_oxygens_on_Si": 0.26, "share_of_its_oxygens_on_Hf": 0.67}}, "Si_O_Si_bridges": 45, "oxygens_on_one_Si": 6, "O_O_bonds": 0}, "structure_from_the_learned_potentials": {"cell_angstrom": [10.5, 10.5, 29.0], "elements": "O O Si O Si O O O O O Si Si O O O O O O O Si O O Si O O O O O Si O O O O Si O Si O Si O O Si O O O Si O O O Si O Si Si Si Si Si O O O O O O O O O Si Si Si Si O Si O Si O O O Hf O O O O O O O Hf Hf O O O O O Hf Hf O O O O O O Hf Hf O O Hf O Hf O O Hf Hf O Hf Hf O O Hf O Hf O O Hf O O O O O O Hf O Hf O O Hf O O O Hf O Hf Hf O O Hf Hf O O O O O O Y O O Y O P P Y O O O Y Y O O O Y", "tags": "1110110010000111110001001100101010111010100110110100000000110000011111112122121211122221112122111121111112211221122212222121222211221112112221121111111111111111111111", "positions_angstrom": [[4.044, 3.064, 10.716], [10.457, 4.267, 9.487], [1.278, 0.689, 9.055], [2.556, 7.418, 8.471], [3.459, 1.541, 11.114], [7.902, 4.384, 11.979], [2.048, 0.667, 7.644], [3.734, 3.728, 5.71], [1.303, 9.647, 9.563], [0.396, 8.59, 7.426], [4.088, 7.032, 8.121], [5.14, 9.681, 6.591], [4.251, 5.845, 7.033], [2.983, 5.024, 14.729], [4.532, 0.378, 10.735], [8.148, 2.003, 10.606], [0.315, 7.338, 9.812], [1.787, 3.836, 11.523], [7.866, 5.01, 7.321], [4.957, 4.532, 6.395], [5.914, 10.472, 7.793], [8.284, 10.438, 8.994], [1.022, 4.642, 8.284], [4.654, 8.32, 7.331], [9.983, 8.071, 12.331], [6.321, 9.056, 9.978], [7.579, 8.41, 7.622], [7.849, 2.363, 8.061], [8.356, 2.841, 11.984], [9.134, 9.117, 5.549], [2.133, 1.493, 10.136], [1.551, 3.405, 7.372], [7.043, 4.493, 9.619], [1.189, 8.236, 8.774], [6.362, 9.984, 12.477], [0.287, 4.218, 11.114], [4.48, 8.275, 11.554], [7.139, 3.821, 8.141], [3.613, 5.691, 11.38], [9.204, 5.132, 5.178], [3.053, 4.361, 10.647], [6.347, 9.361, 5.516], [3.873, 10.435, 5.918], [2.404, 4.857, 9.212], [5.44, 9.612, 11.249], [7.524, 7.031, 5.435], [6.147, 6.194, 11.601], [10.309, 1.414, 9.007], [2.306, 0.413, 6.06], [2.903, 1.35, 12.597], [7.704, 5.474, 5.773], [7.001, 9.549, 8.616], [0.225, 5.644, 5.566], [2.143, 3.384, 5.83], [7.676, 8.526, 5.996], [5.615, 3.677, 7.612], [6.231, 4.824, 5.366], [2.024, 1.841, 5.327], [4.935, 6.697, 9.416], [7.902, 2.154, 13.31], [0.423, 7.21, 5.11], [0.58, 5.734, 7.16], [1.295, 9.807, 5.395], [1.266, 4.502, 5.001], [0.193, 8.676, 5.835], [4.763, 6.772, 11.028], [7.376, 5.442, 10.882], [8.684, 1.471, 9.169], [10.498, 5.635, 11.778], [9.928, 7.008, 11.132], [2.31, 7.844, 17.768], [9.896, 8.805, 13.81], [9.257, 6.809, 22.164], [0.404, 5.324, 20.294], [7.507, 9.562, 23.938], [5.76, 8.273, 23.558], [3.963, 0.065, 20.361], [2.262, 4.289, 21.974], [7.335, 8.184, 20.102], [4.011, 1.879, 23.996], [5.857, 8.043, 17.91], [9.548, 2.773, 17.874], [0.561, 8.202, 19.98], [9.264, 3.031, 23.562], [0.509, 0.445, 22.464], [5.765, 4.281, 21.977], [0.513, 1.879, 23.991], [7.256, 1.617, 16.323], [3.993, 8.108, 19.774], [5.434, 5.76, 19.277], [9.258, 8.274, 23.556], [9.182, 9.203, 19.821], [4.005, 9.564, 23.932], [7.509, 7.122, 23.984], [2.627, 5.545, 18.938], [1.049, 2.101, 15.073], [4.09, 3.301, 20.11], [9.094, 7.752, 18.337], [7.509, 5.69, 22.458], [7.592, 1.432, 18.414], [7.469, 0.163, 20.226], [2.046, 2.649, 18.155], [5.661, 9.448, 19.786], [7.694, 2.744, 20.013], [2.279, 9.311, 19.809], [4.006, 7.124, 23.984], [4.009, 4.319, 23.93], [2.226, 3.84, 19.823], [0.551, 1.315, 18.659], [0.505, 9.565, 23.928], [4.008, 5.692, 22.458], [7.37, 6.68, 18.686], [6.4, 3.335, 18.007], [7.513, 1.877, 23.999], [4.01, 0.445, 22.47], [0.511, 4.32, 23.925], [4.071, 6.807, 18.151], [5.763, 9.532, 21.979], [2.26, 6.812, 22.16], [5.764, 3.028, 23.564], [2.262, 1.56, 22.176], [0.559, 0.193, 20.349], [5.759, 6.806, 22.168], [9.262, 0.226, 18.36], [2.257, 9.535, 21.974], [9.262, 4.284, 21.974], [2.262, 3.031, 23.56], [5.762, 1.556, 22.183], [6.505, 3.922, 16.135], [1.739, 10.312, 18.098], [9.26, 1.56, 22.178], [7.511, 0.443, 22.471], [0.431, 2.753, 20.146], [0.677, 8.626, 14.776], [4.958, 2.712, 15.613], [2.258, 8.276, 23.553], [6.992, 5.928, 16.811], [5.913, 3.942, 19.891], [0.508, 5.694, 22.452], [7.514, 4.318, 23.932], [9.253, 9.535, 21.977], [9.32, 3.975, 19.988], [5.286, 0.806, 16.334], [0.51, 7.124, 23.98], [8.624, 4.019, 15.884], [4.082, 7.225, 15.745], [4.325, 5.035, 16.815], [10.03, 3.003, 11.92], [9.799, 10.408, 13.437], [6.528, 7.647, 15.524], [8.45, 6.62, 10.581], [8.427, 8.479, 14.513], [2.65, 3.001, 16.015], [0.518, 4.604, 16.74], [9.618, 4.12, 17.012], [4.156, 5.68, 15.383], [0.842, 1.516, 13.159], [3.355, 0.577, 16.049], [5.552, 5.499, 14.714], [5.815, 0.395, 18.258], [0.576, 6.604, 18.486], [7.612, 0.171, 14.039], [5.982, 9.771, 15.346], [9.117, 5.1, 18.179], [7.678, 5.36, 20.309], [2.207, 9.276, 16.124]]}, "structure_after_r2SCAN": {"cell_angstrom": [10.5, 10.5, 29.0], "elements": "O O Si O Si O O O O O Si Si O O O O O O O Si O O Si O O O O O Si O O O O Si O Si O Si O O Si O O O Si O O O Si O Si Si Si Si Si O O O O O O O O O Si Si Si Si O Si O Si O O O Hf O O O O O O O Hf Hf O O O O O Hf Hf O O O O O O Hf Hf O O Hf O Hf O O Hf Hf O Hf Hf O O Hf O Hf O O Hf O O O O O O Hf O Hf O O Hf O O O Hf O Hf Hf O O Hf Hf O O O O O O Y O O Y O P P Y O O O Y Y O O O Y", "tags": "1110110010000111110001001100101010111010100110110100000000110000011111112122121211122221112122111121111112211221122212222121222211221112112221121111111111111111111111", "positions_angstrom": [[4.039, 3.066, 10.577], [10.461, 4.205, 9.478], [1.269, 0.673, 9.063], [2.556, 7.418, 8.471], [3.499, 1.569, 11.074], [7.932, 4.398, 11.961], [2.048, 0.667, 7.644], [3.734, 3.728, 5.71], [1.269, 9.627, 9.581], [0.396, 8.59, 7.426], [4.088, 7.032, 8.121], [5.14, 9.681, 6.591], [4.251, 5.845, 7.033], [3.585, 4.307, 14.094], [4.45, 0.341, 10.607], [8.166, 2.008, 10.631], [0.321, 7.18, 9.623], [1.8, 3.815, 11.5], [7.866, 5.01, 7.321], [4.957, 4.532, 6.395], [5.914, 10.472, 7.793], [8.256, 10.442, 9.05], [1.022, 4.642, 8.284], [4.654, 8.32, 7.331], [10.214, 8.114, 11.965], [6.258, 8.988, 9.907], [7.579, 8.41, 7.622], [7.849, 2.363, 8.061], [8.361, 2.851, 12.006], [9.134, 9.117, 5.549], [2.061, 1.434, 10.24], [1.551, 3.405, 7.372], [7.022, 4.473, 9.622], [1.189, 8.236, 8.774], [6.375, 10.104, 12.262], [0.291, 4.17, 11.106], [4.455, 8.283, 11.531], [7.139, 3.821, 8.141], [3.638, 5.68, 11.369], [9.204, 5.132, 5.178], [3.057, 4.368, 10.624], [6.347, 9.361, 5.516], [3.873, 10.435, 5.918], [2.39, 4.881, 9.21], [5.393, 9.616, 11.148], [7.524, 7.031, 5.435], [6.178, 6.247, 11.59], [10.3, 1.39, 8.991], [2.306, 0.413, 6.06], [3.109, 1.494, 12.626], [7.704, 5.474, 5.773], [7.001, 9.549, 8.616], [0.225, 5.644, 5.566], [2.143, 3.384, 5.83], [7.676, 8.526, 5.996], [5.615, 3.677, 7.612], [6.231, 4.824, 5.366], [2.024, 1.841, 5.327], [4.938, 6.67, 9.407], [7.847, 2.169, 13.336], [0.423, 7.21, 5.11], [0.58, 5.734, 7.16], [1.295, 9.807, 5.395], [1.266, 4.502, 5.001], [0.193, 8.676, 5.835], [4.768, 6.779, 11.013], [7.373, 5.435, 10.862], [8.678, 1.475, 9.182], [10.496, 5.603, 11.726], [9.969, 6.928, 10.96], [2.983, 7.131, 17.121], [10.242, 8.667, 13.505], [9.955, 6.017, 21.499], [1.088, 4.545, 19.624], [8.205, 8.77, 23.273], [6.458, 7.481, 22.893], [4.641, -0.716, 19.709], [2.96, 3.497, 21.31], [8.037, 7.399, 19.439], [4.709, 1.087, 23.332], [6.539, 7.317, 17.262], [10.232, 2.079, 17.261], [1.245, 7.437, 19.343], [9.961, 2.238, 22.897], [1.207, -0.347, 21.799], [6.463, 3.489, 21.313], [1.211, 1.087, 23.326], [7.848, 0.752, 15.746], [4.681, 7.335, 19.138], [6.149, 5.023, 18.589], [9.956, 7.482, 22.892], [9.884, 8.456, 19.153], [4.702, 8.771, 23.267], [8.206, 6.329, 23.32], [3.308, 4.843, 18.347], [1.379, 1.44, 14.979], [4.788, 2.606, 19.429], [9.786, 7.031, 17.66], [8.207, 4.898, 21.793], [8.275, 0.668, 17.809], [8.194, -0.622, 19.58], [2.782, 1.928, 17.51], [6.351, 8.65, 19.167], [8.373, 1.976, 19.384], [2.956, 8.553, 19.16], [4.704, 6.331, 23.319], [4.707, 3.526, 23.265], [2.906, 3.097, 19.167], [1.257, 0.592, 17.956], [1.203, 8.772, 23.264], [4.705, 4.9, 21.793], [8.075, 5.91, 18.018], [7.158, 2.613, 17.3], [8.211, 1.085, 23.334], [4.708, -0.347, 21.805], [1.209, 3.528, 23.261], [4.72, 6.052, 17.525], [6.461, 8.74, 21.315], [2.958, 6.02, 21.495], [6.461, 2.235, 22.9], [2.96, 0.767, 21.511], [1.26, -0.563, 19.665], [6.457, 6.013, 21.503], [9.959, -0.498, 17.704], [2.954, 8.743, 21.309], [9.959, 3.492, 21.31], [2.96, 2.239, 22.895], [6.46, 0.764, 21.518], [7.222, 3.206, 15.357], [2.45, 9.575, 17.453], [9.958, 0.768, 21.513], [8.209, -0.35, 21.806], [1.126, 1.98, 19.479], [1.09, 8.385, 14.308], [5.597, 1.986, 15.071], [2.956, 7.483, 22.889], [7.65, 5.207, 16.106], [6.622, 3.197, 19.186], [1.206, 4.902, 21.788], [8.212, 3.526, 23.268], [9.951, 8.743, 21.313], [10.008, 3.206, 19.327], [5.748, 0.165, 15.931], [1.208, 6.332, 23.315], [9.38, 3.302, 15.234], [4.728, 6.473, 15.089], [4.891, 4.296, 16.201], [10.032, 2.988, 11.956], [10.041, 10.28, 13.203], [7.05, 7.069, 15.036], [8.458, 6.582, 10.507], [8.818, 8.213, 14.168], [3.291, 2.29, 15.348], [1.212, 3.963, 16.173], [10.325, 3.415, 16.399], [4.775, 4.919, 14.768], [0.966, 1.419, 13.012], [3.856, -0.002, 15.452], [6.144, 4.678, 14.088], [6.458, -0.309, 17.762], [1.257, 5.868, 17.837], [7.868, -0.138, 13.731], [6.298, 9.128, 14.877], [9.767, 4.385, 17.539], [8.365, 4.589, 19.647], [2.858, 8.616, 15.492]]}, "run_times": ["melt and quench of 2 cells with the learned potential PET-MAD, 64 runs (166 atoms): 2,109 to 5,119 s each on 4 vCPUs (AMD EPYC, Intel Xeon).", "r²SCAN relaxation, 128 runs (166 atoms): 110 to 1,414 s each on 16 vCPUs (AMD EPYC, Intel Xeon).", "HSE06 single point, 4 runs (166 atoms): 738 to 1,141 s each on 16 vCPUs (Intel Xeon)."]}